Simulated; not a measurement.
{"formula": "Ca2Ni4Ge3P", "space_group": "P-4m2", "property": "plasma frequency and Fermi velocity", "method": {"name": "r²SCAN", "program": "The DFT code and BoltzTraP2 26.3.1", "known_error": "In our tests on 28 metals, its plasma frequencies missed the measured ones by 13% in the median and were mostly too high, most of all in the magnets Fe and FeSn, at 1.7 and 2.6 times the measured."}, "notes": ["BoltzTraP2 interpolated the bands from 324 irreducible k-points. The sums over the Fermi surface are at 300 K, without spin–orbit coupling. The plasma frequency is Drude's, unscreened. All electrons are taken to have one mean free path λ, which isn't calculated. Correlations that make electrons heavier are left out."], "structure": {"cell": {"a": 4.07, "c": 9.518}, "sites": [["Ca", "2g", 0, 0.5, 0.2544], ["Ni", "1a", 0, 0, 0], ["Ni", "1b", 0.5, 0.5, 0], ["Ni", "2g", 0, 0.5, 0.6174], ["Ge", "1c", 0.5, 0.5, 0.5], ["Ge", "2g", 0, 0.5, 0.8723], ["P", "1d", 0, 0, 0.5]], "relaxed_in": "r²SCAN", "starting_structure": "a calculated one from the Alexandria database"}, "values": {"plasma_frequency_eV": 4.52, "rms_fermi_velocity_1e5_m_per_s": 4.96, "resistivity_times_mean_free_path_1e-16_ohm_m2": 12.6, "lowest_plasma_frequency_eV": 2.32, "highest_plasma_frequency_eV": 5.29, "resistivity_times_mean_free_path_along_best_axis_1e-16_ohm_m2": 9.07, "resistivity_times_mean_free_path_along_worst_axis_1e-16_ohm_m2": 56.2}, "ground_state": {"method": "r²SCAN", "program": "dft", "energy_above_hull_meV_per_atom": 67, "magnetic_order": "none"}, "notes_on_the_results": {"notes": ["The plasma frequency is 5.29 eV in the ab plane and 2.32 along c, with a root mean square of 4.52. On their own k-mesh, these sums have 0.50 states per eV and atom at the Fermi level.", "The resistivity times λ is 9.07 × 10⁻¹⁶ Ω m² in the ab plane and 56.2 along c, with a harmonic mean of 12.6."]}, "run_times": {"this_property": ["r²SCAN single point with band energies (10 atoms, 294 k-points, bands at 60 k-points): 36 s on 4 vCPUs (Intel Xeon).", "r²SCAN single point with band energies, 4 runs (10 atoms, 294 k-points): from 17 s (bands at 135 k-points) to 33 s (bands at 320 k-points) on 16 vCPUs (Intel Xeon), summing to 1.7 min.", "BoltzTraP2, band interpolation and Boltzmann transport, 3 runs (10 atoms, 7 bands): from 3 s (60 irreducible k-points) to 5 s (324 irreducible k-points) on 4 vCPUs (AMD EPYC), summing to 12 s.", "Together these used 31 vCPU-minutes."]}}